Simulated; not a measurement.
{"material": "amorphous Hf₅₇Si₃₅Mg₈ oxide", "nominal_atomic_percent": {"Hf": 19.52, "Mg": 2.74, "O": 65.75, "Si": 11.99}, "how_its_cells_were_made": "The learned potential PET-MAD-S 1.6 cooled 6 melts of about 100 atoms (starting temperature 4200 to 4500 K) at 93 to 99 K/ps, with its pressure corrected to DFT's, to 45% of their starting temperature, and then to 300 K in a few ps. VASP, in r²SCAN+rVV10 without spin, then relaxed each glass's atoms and volume at 0 K. Springs kept the hot anions from pairing. So fast a quench leaves more disorder than a real glass has, and the composition may really crystallise or unmix.", "cell": "Number 4 of 6. One cell's values scatter about the glass's.", "atoms_in_the_cell": {"Hf": 19, "Mg": 3, "O": 65, "Si": 12}, "structure": {"method": "A learned potential's quench, last relaxed in r²SCAN+rVV10 by our DFT code.", "cubic_cell_side_angstrom": 10.991, "positions_angstrom": {"Hf": [[2.35, 1.25, 3.24], [10.43, 1.62, 5.98], [3.12, 8.66, 4.46], [5.15, 0.38, 7.9], [4.87, 2.7, 5.6], [1.75, 6.6, 9.32], [0.82, 6.75, 5.77], [3.66, 8.47, 7.62], [4.55, 5.74, 5.16], [7.21, 5.77, 2.95], [7.21, 9.92, 2.5], [6.28, 8.26, 5.3], [9.52, 7.76, 3.64], [0.55, 9.3, 10.4], [10.69, 1.35, 9.66], [1.44, 7.12, 1.93], [5.14, 3.24, 10.2], [5.88, 9.62, 10.45], [6.02, 2.58, 2.52]], "Mg": [[0.64, 9.57, 7.45], [4.93, 5.52, 8.14], [4.54, 7.59, 1.93]], "O": [[10.18, 4.91, 9.99], [4.92, 4.56, 3.42], [4.32, 10.91, 10.32], [9.09, 6.27, 2.58], [6.01, 5.06, 9.9], [6.02, 7.68, 10.12], [8.21, 6.42, 10.65], [3.17, 0.76, 1.56], [7.06, 0.88, 2.96], [1.9, 7.66, 0.09], [7.45, 8.08, 3.46], [3.13, 10.54, 7.58], [3.68, 4.08, 8.88], [7.78, 8.26, 6.61], [3.24, 5.94, 1.89], [2.35, 3.62, 2.92], [8.74, 1.0, 5.2], [0.53, 7.69, 3.8], [8.79, 1.73, 10.18], [9.48, 6.63, 5.37], [1.11, 2.37, 4.73], [2.84, 8.52, 2.51], [6.8, 0.14, 9.29], [6.62, 6.1, 4.82], [4.83, 7.58, 3.91], [0.63, 0.21, 2.83], [0.89, 0.29, 6.44], [5.29, 4.39, 6.52], [10.48, 8.22, 6.82], [6.84, 10.21, 4.57], [5.45, 2.17, 8.64], [7.52, 10.58, 0.52], [1.13, 5.99, 7.54], [6.64, 2.53, 4.57], [1.99, 8.55, 6.19], [4.27, 1.96, 3.73], [9.3, 9.79, 2.8], [6.08, 0.92, 6.21], [2.73, 6.64, 4.88], [7.37, 3.93, 2.34], [0.18, 8.8, 1.48], [1.29, 2.42, 8.67], [5.23, 9.41, 8.45], [2.72, 10.85, 4.72], [4.5, 3.56, 1.23], [0.18, 2.76, 0.23], [10.35, 10.85, 0.45], [0.64, 4.96, 4.78], [6.39, 1.97, 0.34], [3.19, 2.25, 10.42], [4.97, 7.03, 6.7], [4.57, 9.3, 5.79], [1.78, 8.62, 8.78], [1.71, 4.59, 10.24], [3.62, 6.82, 8.84], [1.67, 0.08, 10.45], [6.12, 6.33, 1.32], [3.46, 1.65, 6.57], [9.97, 1.93, 7.74], [0.46, 5.41, 1.32], [3.14, 4.06, 5.32], [10.57, 7.48, 9.84], [5.61, 9.21, 1.47], [10.68, 10.41, 8.94], [8.94, 6.37, 8.08]], "Si": [[7.14, 0.89, 4.81], [0.25, 4.35, 0.13], [10.63, 10.3, 1.94], [1.76, 3.87, 4.51], [2.53, 0.36, 6.3], [6.6, 6.34, 10.75], [3.05, 0.68, 10.96], [9.09, 7.38, 6.81], [2.36, 3.3, 9.4], [9.47, 6.31, 9.63], [3.69, 4.46, 2.31], [7.49, 0.96, 10.56]]}}, "density": {"method": "The volume that VASP's r²SCAN+rVV10 gave after the learned potential's quench.", "known_error": "It was 4% from the measured density (root mean square) in 45 oxide glasses and dense films.", "g_per_cm3": 6.05}, "thermal_conductivity": {"method": "Calculated by the harmonic theory of Allen and Feldman, in r²SCAN+rVV10 without spin, by our plane-wave PAW DFT code. That relaxed the cell's atoms again at its volume, to 0.003 eV/Å, and found its force constants by perturbation theory, at 500 eV and Γ. They were interpolated to 4×4×4 wavevectors, with the long-ranged forces of the Born charges. A mode's diffusivity sums its couplings to the others by the heat flux, and we gave that sum's delta function a Gaussian's standard deviation of 1.3 meV, which is four spacings of the lower half of the modes. The modes have Bose–Einstein statistics, and the structure is frozen at every temperature. Anharmonicity, the long free paths of sound waves, any electrons' heat and a film's interfaces are left out.", "known_error": "It usually reads low, and it failed its check on films. For about 55 bulk oxide glasses at room temperature, it gave a median 0.8 of the measured value, and 0.65 to 1.1 for eight in ten. About a quarter of those were measured as diffusivities, which we multiplied by our own heat capacities. For 19 oxide and nitride films the median was 0.8 too, but that range was 0.5 to 1.6, and it predicted the changes between one laboratory's films no better than assuming none. In–Zn and In–Ga–Zn oxides read 0.45 to 0.75, and no oxide of Hf or Zr could be checked. Other temperatures are nearly unchecked, and the cold values can be much lower still, as Si₃N₄'s was at 100 K.", "at_300_k_w_per_m_k": 0.594, "along_x_y_and_z_at_300_k_w_per_m_k": [0.589, 0.619, 0.573], "by_temperature_w_per_m_k": {"100 K": 0.293, "150 K": 0.401, "200 K": 0.485, "250 K": 0.547, "300 K": 0.594, "400 K": 0.656, "500 K": 0.692, "600 K": 0.715}}, "dielectric_response": {"method": "Perturbation theory in r²SCAN+rVV10 by our DFT code, on a shifted 2×2×2 mesh, with the ions' part from the harmonic modes at Γ. One soft mode can dominate that part in a cell.", "known_error": "These weren't themselves checked against measurements. In 356 oxide cells both constants were a median 2% above those of a method in VASP, whose static constant erred by about 25% against measured oxides. That one was 1.6 to 1.8 times too high for five of nine films with much La or Zr, and only 0.4 to 0.6 of the four highest measured constants, those of Nb₂O₅, SrTa₂O₆, LaLuO₃ and a bismuth borate.", "electronic_dielectric_constant": 3.25, "static_dielectric_constant": 10.3, "mean_born_charges_e": {"Hf": 4.57, "Mg": 2.08, "O": -2.07, "Si": 3.47}}, "run_times": ["r²SCAN+rVV10 relaxation, perturbation theory with a field and Allen–Feldman sums in our DFT code (99 atoms): 744 s on 16 vCPUs (AMD EPYC)."]}